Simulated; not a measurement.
{"formula": "Ba2GaSbN", "space_group": "P2_1/m", "property": "relaxed structure and formation energy", "method": {"name": "r²SCAN+rVV10", "program": "dft"}, "notes": ["A learned potential took the relaxation's first steps, and DFT finished it. No distortion of lower symmetry was looked for, except any that an order of spins or orbitals brings, so the crystal may be unstable against one.", "The values with spin–orbit coupling rest on a further run, with no atom moved. All the others leave it out.", "The hull is built from a list of measured and predicted phases of these elements, in the same method. Most of those were relaxed by a learned potential and then loosely by DFT, which in a few left the potential's cell as it was.", "The states at the Fermi level are averaged over about 0.1 eV.", "A label such as Ba1 counts that element's sites, in the structure's order.", "The formation energy is relative to bcc Ba, α-Ga, rhombohedral Sb and N₂ molecules.", "Our list of phases has no other structure of this formula, so none was compared."], "structure": {"cell": {"a": 7.296, "b": 4.294, "c": 9.782, "beta": 111.76}, "sites": [["Ba", "2e", 0.203, 0.25, 0.3778], ["Ba", "2e", 0.2066, 0.25, 0.9745], ["Ga", "2e", 0.5471, 0.25, 0.7352], ["Sb", "2e", 0.683, 0.25, 0.2929], ["N", "2e", 0.8195, 0.25, 0.8414]], "relaxed_in": "r²SCAN+rVV10", "before_relaxation": {"source": "a calculated one from the Alexandria database", "space_group": "P2_1/m", "cell": {"a": 7.358, "b": 4.399, "c": 9.871, "beta": 111.44}, "sites": [["Ba", "2e", 0.2062, 0.25, 0.382], ["Ba", "2e", 0.2069, 0.25, 0.974], ["Ga", "2e", 0.5494, 0.25, 0.7372], ["Sb", "2e", 0.6826, 0.25, 0.2953], ["N", "2e", 0.8199, 0.25, 0.844]]}}, "values": {"formation_energy_eV_per_atom": -0.902, "energy_above_hull_meV_per_atom": 127, "cohesive_energy_eV_per_atom": 3.92, "band_gap_eV": 0.0, "states_at_fermi_level_per_eV_per_atom": 0.39, "unenhanced_sommerfeld_coefficient_mJ_per_K2_per_mol_of_atoms": 0.91, "density_g_per_cm3": 5.6, "volume_Å3_per_atom": 28.46, "magnetic_order": "none", "formation_energy_with_spin_orbit_eV_per_atom": -0.902, "band_gap_with_spin_orbit_eV": 0.0, "states_at_fermi_level_with_spin_orbit_per_eV_per_atom": 0.39, "dimensions_of_bonding": 3, "is_polar": false, "nearest_neighbours_Å": {"Ga–N": 1.87, "Ba–N": 2.63, "Ga–Sb": 2.68}, "neighbours": {"Ba1": "2 N at 3.00 Å, 3 Ga (2 at 3.26 and 1 at 3.47 Å) and 3 Sb (1 at 3.57 and 2 at 3.70 Å) [1 more Sb at 3.89 Å]", "Ba2": "3 N (1 at 2.63 and 2 at 2.85 Å), 2 Ga at 3.48 Å and 3 Sb (2 at 3.70 and 1 at 3.71 Å)", "Ga": "1 N at 1.87 Å, 2 Sb at 2.68 Å and 5 Ba (2 at 3.26, 1 at 3.47 and 2 at 3.48 Å)", "Sb": "2 Ga at 2.68 Å (107° apart) and 6 Ba (1 at 3.57, 4 at 3.70 and 1 at 3.71 Å) [1 more Ba at 3.89 Å]", "N": "1 Ga at 1.87 Å and 5 Ba (1 at 2.63, 2 at 2.85 and 2 at 3.00 Å) [NGaBa₅ octahedron, uneven bonds, angles 81 to 98°]"}, "shortest_distances_of_other_pairs_Å": {"Ba–Ba": 3.88}, "lowest_mixture_of_other_formulas": [{"formula": "Ba3Sb2", "space_group": "Pnma", "share_of_atoms": 0.357, "formation_energy_eV_per_atom": -1.299, "structure_is_from": "our own calculations"}, {"formula": "GaN", "space_group": "P6_3mc", "share_of_atoms": 0.286, "formation_energy_eV_per_atom": -0.713, "structure_is_from": "the Materials Project"}, {"formula": "Ba3SbN", "space_group": "P6_3/mmc", "share_of_atoms": 0.286, "formation_energy_eV_per_atom": -1.132, "structure_is_from": "the Materials Project"}, {"formula": "BaGa4", "space_group": "I4/mmm", "share_of_atoms": 0.071, "formation_energy_eV_per_atom": -0.527, "structure_is_from": "the Materials Project"}], "energy_above_that_mixture_meV_per_atom": 127}, "notes_on_the_results": {"notes": ["Through its 2 N, Ba1 shares an edge with 1 Ba, and corners with 6 Ba (Ba–N–Ba 92 to 173°). Through its 3 N, Ba2 shares edges with 3 Ba, and corners with 6 Ba (Ba–N–Ba 97 to 173°). That count leaves out Ga and Sb.", "No moments survive from a start with parallel spins."], "on_the_method": {"known_error": "On compounds with a large volume per atom in our tests, it missed measured formation enthalpies by 0.06 eV per atom and volumes by 1.7% on average. Its competing phases and elements may have used any of our builds. Put on one zero, their energies agreed within 0.13 meV per atom in nine of ten, but about one magnetic run in fifty ended in another state."}}, "run_times": {"relaxation_and_ground_state": ["The learned potential PET-MAD, first guess at the structure, which DFT may not use (10 atoms): 17 s on 4 vCPUs (AMD EPYC).", "r²SCAN+rVV10 single point, 2 runs (10 atoms): 23 s (120 k-points, light settings) and 39 s (36 k-points, spin-polarised) on 4 vCPUs (Intel Xeon).", "r²SCAN+rVV10 single point, 2 runs (10 atoms): 8 s (120 k-points, spin-polarised, light settings) and 13 s (320 k-points) on 16 vCPUs (AMD EPYC).", "r²SCAN+rVV10 relaxation (10 atoms, 140 k-points, 7 steps): 15 s on 16 vCPUs (AMD EPYC).", "r²SCAN+rVV10 single point with band energies (10 atoms, 168 k-points, bands at 252 k-points): 13 s on 16 vCPUs (AMD EPYC).", "r²SCAN+rVV10 single point with density of states (10 atoms, 60 k-points, 480-point k-mesh for the density of states): 12 s on 16 vCPUs (AMD EPYC).", "r²SCAN+rVV10+SOC single point with density of states (10 atoms, 60 k-points, 480-point k-mesh for the density of states): 27 s on 16 vCPUs (AMD EPYC).", "Together these used 29 vCPU-minutes."]}}